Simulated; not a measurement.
{"formula": "LiGaV4O8", "space_group": "I-4", "property": "relaxed structure and formation energy", "method": {"name": "r²SCAN+U (U = 1 eV on V)", "program": "dft", "known_error": "On oxides and halides with a U in our tests, it missed measured formation enthalpies by 0.03 eV per atom and volumes by 1% on average. Its competing phases and elements may have used any of our builds. Put on one zero, their energies agreed within 0.13 meV per atom in nine of ten, but about one magnetic run in fifty ended in another state."}, "notes": ["A learned potential took the relaxation's first steps, and DFT finished it. No distortion of lower symmetry was looked for, except any that an order of spins or orbitals brings, so the crystal may be unstable against one.", "The hull is built from a list of measured and predicted phases of these elements, in the same method. Most of those were relaxed by a learned potential and then loosely by DFT, which in a few left the potential's cell as it was.", "The energies of the metals with a U, and of O₂, F₂ and Cl₂, each have a shift that is fitted to measured formation enthalpies.", "A label such as O1 counts that element's sites, in the structure's order.", "The formation energy is relative to bcc Li, α-Ga, V's fitted energy and O₂'s fitted energy.", "Its gap is called direct or indirect in the zone of the magnetic cell, which is twice as large as the crystal's primitive cell and folds its bands.", "In our tests on oxides, the gap in r²SCAN with a U missed measured ones by 0.5 eV on average, and was about as often too wide as too narrow.", "r²SCAN+U can choose the wrong magnetic order, or give one to a crystal that really has none.", "With a U, an order of the d orbitals can distort a crystal far more than it really does."], "caution": "Some of these results are doubtful; see the notes after them.", "values": {"formation_energy_eV_per_atom": -2.463, "energy_above_hull_meV_per_atom": 3, "band_gap_eV": 1.35, "gap_is_direct": false, "least_direct_gap_eV": 1.44, "density_g_per_cm3": 4.68, "volume_Å3_per_atom": 10.34, "magnetic_order": "antiferromagnetic", "kind_of_order_is_decided_in_this_method": true, "net_moment_μB_per_formula_unit": 0.0, "dimensions_of_bonding": 3, "is_polar": false, "nearest_neighbours_Å": {"Ga–O": 1.88, "V–O": 1.94, "Li–O": 1.95}, "neighbours": {"Li": "4 O at 1.95 Å [LiO₄ tetrahedron]", "Ga": "4 O at 1.88 Å [GaO₄ tetrahedron]", "V": "6 O at 1.94 to 2.11 Å [VO₆ octahedron, angles 85 to 95°]", "O1": "1 Ga at 1.88 Å and 3 V (2 at 2.06 and 1 at 2.11 Å)", "O2": "3 V (1 at 1.94, 1 at 1.95 and 1 at 2.03 Å) and 1 Li at 1.95 Å"}, "shortest_distances_of_other_pairs_Å": {"V–V": 2.85, "Li–V": 3.42, "Ga–V": 3.45, "Li–Ga": 3.61}, "lowest_mixture_of_other_formulas": [{"formula": "LiGa2V3O8", "space_group": "R-3m", "share_of_atoms": 0.5, "formation_energy_eV_per_atom": -2.426, "structure_is_by_analogy": true}, {"formula": "V2O3", "space_group": "C2/c", "share_of_atoms": 0.357, "formation_energy_eV_per_atom": -2.517, "structure_is_from": "the Materials Project"}, {"formula": "LiVO2", "space_group": "R-3m", "share_of_atoms": 0.143, "formation_energy_eV_per_atom": -2.481, "structure_is_from": "the Materials Project"}], "energy_above_that_mixture_meV_per_atom": 3}, "structure": {"cell": {"a": 5.921, "c": 8.261}, "sites": [["Li", "2a", 0, 0, 0], ["Ga", "2c", 0, 0.5, 0.25], ["V", "8g", 0.0002, 0.2564, 0.6296], ["O", "8g", 0.0054, 0.2408, 0.3806], ["O", "8g", 0.009, 0.7306, 0.8646]], "relaxed_in": "r²SCAN+U (U = 1 eV on V)", "before_relaxation": {"source": "a guess, made by putting other elements into another crystal's structure, and relaxing or resizing it with learned potentials", "space_group": "F-43m", "cell": {"a": 8.319}, "sites": [["Li", "4a", 0, 0, 0], ["Ga", "4c", 0.25, 0.25, 0.25], ["V", "16e", 0.6294, 0.6294, 0.6294], ["O", "16e", 0.3802, 0.3802, 0.3802], ["O", "16e", 0.8662, 0.8662, 0.8662]]}}, "notes_on_the_results": {"notes": ["The crystal's relaxation began in space group F-43m with 14 atoms in the primitive cell, and didn't keep that symmetry.", "Through its 4 O, Li shares corners with 12 V. Through its 4 O, Ga shares corners with 12 V. Through its 6 O, V shares edges with 6 V, and corners with 3 Li and 3 Ga.", "No other structure of this formula was found to lie lower.", "Occupations of the d shells' natural orbitals, out of 1 for each spin, with U = 1 eV on V: V, majority 0.98, 0.94, 0.28, 0.23, 0.17 and minority 0.23, 0.21, 0.11, 0.09, 0.08.", "The electrons with a U may settle in several states, and this is the lowest that a search found in this cell. The orbitals with a U have less symmetry than the starting structure, and the atoms were free to follow."]}, "run_times": {"relaxation_and_ground_state": ["The learned potential PET-OMat, first guess at the structure, which DFT may not use (14 atoms): 7 s on 4 vCPUs (Intel Xeon).", "r²SCAN+U single point (14 atoms, 4×4×4 k-mesh, spin-polarised): 17 s on 4 vCPUs (Intel Xeon).", "r²SCAN+U search for the lowest filling of the orbitals, 3 runs (spin-polarised, light settings): from 25 s (28 atoms, 8 k-points) to 6.6 min (14 atoms, 16 k-points) on 4 vCPUs (Intel Xeon), summing to 13 min.", "r²SCAN+U single point, 14 runs: from 7 s (14 atoms, 4×4×4 k-mesh, light settings) to 47 s (14 atoms, 4×4×4 k-mesh, spin-polarised) on 4 vCPUs, summing to 5.8 min.", "r²SCAN+U single point, 6 runs (28 atoms, 32 k-points, spin-polarised, light settings): 8 to 25 s each on 16 vCPUs, summing to 77 s.", "r²SCAN+U relaxation (14 atoms, 5×5×5 k-mesh, spin-polarised, 7 steps): 57 s on 4 vCPUs (Intel Xeon).", "r²SCAN+U relaxation, 6 runs (spin-polarised): from 13 s (14 atoms, 5×5×5 k-mesh, 3 steps) to 60 s (28 atoms, 150 k-points, 2 steps) on 16 vCPUs (Intel Xeon), summing to 3.1 min.", "r²SCAN+U single point with band energies, 3 runs (28 atoms, 150 k-points, spin-polarised): from 33 s (bands at 19 k-points) to 76 s (bands at 99 k-points) on 16 vCPUs (Intel Xeon), summing to 2.9 min.", "Together these used 3.3 vCPU-hours."]}}